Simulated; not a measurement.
{"formula": "CdAl2Br6Cl2", "space_group": "P-3", "property": "relaxed structure and formation energy", "method": {"name": "r²SCAN+rVV10", "program": "dft", "known_error": "On layered crystals in our tests, it missed measured formation enthalpies by 0.08 eV per atom and volumes by 1.9% on average. Its competing phases and elements may have used any of our builds. Put on one zero, their energies agreed within 0.13 meV per atom in nine of ten, but about one magnetic run in fifty ended in another state."}, "notes": ["The hull is built from a list of measured and predicted phases of these elements, in the same method. Most of those were relaxed by a learned potential and then loosely by DFT, which in a few left the potential's cell as it was.", "The formation energy is relative to hcp Cd, fcc Al, solid Br₂ and Cl₂ molecules.", "Our list of phases has no other structure of this formula, so none was compared.", "The gap of a halide in r²SCAN+rVV10 is typically 25 to 35% too narrow, by our tests."], "structure": {"cell": {"a": 6.61, "c": 9.238}, "sites": [["Cd", "1a", 0, 0, 0], ["Al", "2d", "1/3", "2/3", 0.2645], ["Br", "6g", -0.0035, 0.3385, 0.177], ["Cl", "2d", "1/3", "2/3", 0.4903]], "relaxed_in": "r²SCAN+rVV10", "before_relaxation": {"source": "a calculated one from the Alexandria database", "space_group": "P-3", "cell": {"a": 6.785, "c": 9.952}, "sites": [["Cd", "1a", 0, 0, 0], ["Al", "2d", "1/3", "2/3", 0.249], ["Br", "6g", 0.0047, 0.3395, 0.1685], ["Cl", "2d", "1/3", "2/3", 0.4599]]}}, "values": {"formation_energy_eV_per_atom": -1.291, "energy_above_hull_meV_per_atom": 50, "cohesive_energy_eV_per_atom": 3.14, "band_gap_eV": 3.69, "gap_is_direct": true, "least_direct_gap_eV": 3.69, "density_g_per_cm3": 3.4, "volume_Å3_per_atom": 31.78, "magnetic_order": "none", "dimensions_of_bonding": 2, "is_polar": false, "nearest_neighbours_Å": {"Al–Cl": 2.09, "Al–Br": 2.34, "Cd–Br": 2.78}, "neighbours": {"Cd": "6 Br at 2.78 Å [CdBr₆ octahedron]", "Al": "1 Cl at 2.09 Å and 3 Br at 2.34 Å [AlClBr₃ tetrahedron]", "Br": "1 Al at 2.34 Å and 1 Cd at 2.78 Å (Al–Br–Cd 124°)", "Cl": "1 Al at 2.09 Å"}, "lowest_mixture_of_other_formulas": [{"formula": "CdAl2Br8", "space_group": "Pc", "share_of_atoms": 0.667, "formation_energy_eV_per_atom": -1.194, "structure_is_from": "the Materials Project"}, {"formula": "AlCl3", "space_group": "C2/m", "share_of_atoms": 0.242, "formation_energy_eV_per_atom": -1.856, "structure_is_from": "the Materials Project"}, {"formula": "CdBr2", "space_group": "P6_3mc", "share_of_atoms": 0.091, "formation_energy_eV_per_atom": -1.048, "structure_is_from": "the Materials Project"}], "energy_above_that_mixture_meV_per_atom": 50}, "notes_on_the_results": {"notes": ["DFT reaches this structure both by itself and after a learned potential has taken the relaxation's first steps. No distortion of lower symmetry was looked for, except any that an order of spins or orbitals brings, so the crystal may be unstable against one.", "Through its 6 Br, Cd shares corners with 6 Al. Through its 3 Br and 1 Cl, Al shares corners with 3 Cd.", "The strongest bonds, judged by their lengths, form layers, and the shortest contact between those is Br–Cl at 3.76 Å.", "No moments survive from a start with parallel spins.", "The band gap is direct, at Γ. The valence bands are as high at a point near k = (0.06, 0.06, 0.06), to within 0.01 eV. Here k is in the reciprocal axes of the conventional cell."]}, "run_times": {"relaxation_and_ground_state": ["The learned potential PET-MAD, first guess at the structure, which DFT may not use (11 atoms): 11 s on 4 vCPUs (AMD EPYC).", "r²SCAN+rVV10 single point, 2 runs (11 atoms, 24 k-points, spin-polarised): 17 s each on 4 vCPUs (Intel Xeon).", "r²SCAN+rVV10 relaxation, 3 runs (11 atoms): from 16 s (18 k-points, 6 steps) to 20 s (24 k-points, 7 steps) on 4 vCPUs (Intel Xeon), summing to 52 s.", "r²SCAN+rVV10 relaxation (11 atoms, 150 k-points, 2 steps): 10 s on 16 vCPUs (Intel Xeon).", "r²SCAN+rVV10 single point with band energies (11 atoms, 24 k-points, bands at 38 k-points): 7 s on 16 vCPUs (Intel Xeon).", "r²SCAN+rVV10 single point with band energies (11 atoms, 24 k-points, bands at 18 k-points): 19 s on 4 vCPUs (Intel Xeon).", "Together these used 12 vCPU-minutes."]}}